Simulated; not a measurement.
{"formula": "Ca4NiCo3Si8O24", "space_group": "P1", "property": "band gap and magnetic moments under pressure", "method": {"name": "r²SCAN+U (U = 2.4 eV on Ni and 2.3 eV on Co), from cells of slightly less and more volume with the shape and atoms relaxed, at 0 K", "program": "dft", "known_error": "In our tests of r²SCAN on nine mostly stiff crystals without moments, the gap's dE/d ln V was on average 1.0 eV from the measured one and its dE/dP 7 meV per GPa, though a soft crystal's error per GPa can be many times that, and those tests say nothing of a magnet's slopes."}, "notes": ["The remaining notes are on the crystal's structure and ground state.", "In our tests on oxides, the gap in r²SCAN with a U missed measured ones by 0.5 eV on average, and was about as often too wide as too narrow.", "r²SCAN+U can choose the wrong magnetic order, or give one to a crystal that really has none."], "structure": {"cell": {"a": 5.258, "b": 6.63, "c": 13.252, "alpha": 90.74, "beta": 101.34, "gamma": 101.54}, "sites": [["Ca", "1a", 0, 0, 0], ["Ca", "1a", 0.2006, 0.4046, 0.7027], ["Ca", "1a", 0.4986, 1.0005, 0.5006], ["Ca", "1a", 0.7019, 0.4032, 0.2016], ["Ni", "1a", 0.3963, 0.7937, 0.8971], ["Co", "1a", 0.3041, 0.6094, 0.3045], ["Co", "1a", 0.8038, 0.6095, 0.8054], ["Co", "1a", 0.8964, 0.7947, 0.3975], ["Si", "1a", 0.0606, 0.5082, 0.0407], ["Si", "1a", 0.1421, 0.8975, 0.6623], ["Si", "1a", 0.235, 0.0814, 0.2536], ["Si", "1a", 0.4662, 0.3218, 0.9485], ["Si", "1a", 0.5582, 0.5078, 0.5413], ["Si", "1a", 0.6418, 0.8955, 0.1602], ["Si", "1a", 0.7327, 0.0819, 0.7548], ["Si", "1a", 0.9654, 0.3222, 0.4485], ["O", "1a", 0.0619, 0.6747, 0.9537], ["O", "1a", 0.0828, 0.5917, 0.1559], ["O", "1a", 0.1176, 0.8137, 0.547], ["O", "1a", 0.1467, 0.7322, 0.7497], ["O", "1a", 0.2331, 0.9086, 0.3372], ["O", "1a", 0.2699, 0.3331, 0.5174], ["O", "1a", 0.2897, 0.3692, 0.0361], ["O", "1a", 0.3347, 0.0909, 0.9069], ["O", "1a", 0.3673, 0.3123, 0.2948], ["O", "1a", 0.4122, 0.0336, 0.1663], ["O", "1a", 0.4294, 0.0732, 0.6855], ["O", "1a", 0.4663, 0.4975, 0.8661], ["O", "1a", 0.5565, 0.6742, 0.4545], ["O", "1a", 0.5827, 0.5902, 0.6568], ["O", "1a", 0.6171, 0.8139, 0.0446], ["O", "1a", 0.644, 0.7295, 0.2472], ["O", "1a", 0.7278, 0.9071, 0.8376], ["O", "1a", 0.7717, 0.334, 0.0167], ["O", "1a", 0.7885, 0.3701, 0.5359], ["O", "1a", 0.8326, 0.0914, 0.4073], ["O", "1a", 0.8673, 0.3122, 0.7966], ["O", "1a", 0.9104, 0.0338, 0.6677], ["O", "1a", 0.9306, 0.0702, 0.1845], ["O", "1a", 0.9674, 0.4956, 0.3652]], "relaxed_in": "r²SCAN+U (U = 2.4 eV on Ni and 2.3 eV on Co)", "starting_structure": "a calculated one from the Materials Project"}, "values": {"gap_slope_with_pressure_meV_per_GPa": -10.0, "gap_slope_with_log_volume_eV": 1.16, "least_direct_gap_slope_with_log_volume_eV": null, "log_moment_slope_with_log_volume": 0.01, "hydrostatic_bulk_modulus_GPa": 115}, "ground_state": {"method": "r²SCAN+U", "program": "dft", "energy_above_hull_meV_per_atom": 0, "band_gap_eV": 3.66, "magnetic_order": "antiferromagnetic"}, "notes_on_the_results": {"notes": ["With 2% less and more volume (steps of 0.02 in ln V), and the shape and atoms relaxed, in the same magnetic order, the pressure changes by +2.46 and −2.16 GPa, which is a bulk modulus of 115 GPa. Each 1% of volume changes a by 0.36%, b by 0.36% and c by 0.27%, and the angles too.", "The r²SCAN+U gap changes by −24 meV when squeezed and by +22 meV when stretched, so dE/d ln V is 1.16 eV and dE/dP is −10.0 meV per GPa.", "The least direct gap is given no slope, since the cell folds the bands of a smaller one.", "The integral of the spin density's size, which is 0.28 μB per atom, changes by −0.02% when squeezed and by +0.02% when stretched, so d ln m/d ln V is 0.01."]}, "run_times": {"this_property": ["r²SCAN+U relaxation in a fixed cell, 9 runs (80 atoms, 48 k-points, spin-polarised): from 6.1 min (3 steps) to 16 min (5 steps) on 16 vCPUs, summing to 1.7 h.", "r²SCAN+U single point with band energies, 3 runs (80 atoms, 48 k-points, bands at 30 k-points, spin-polarised): 4.4 to 6.1 min each on 16 vCPUs (Intel Xeon), summing to 16 min.", "Together these used 32 vCPU-hours."]}}